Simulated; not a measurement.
{"material": "amorphous Ta₀.₈B₀.₂O₂.₃ on Si₃Ge", "family": "amorphous insulators on silicon, germanium and other cubic channels", "design": {"channel": "Si3Ge", "host": "Ta", "guest": "B", "share": 0.2, "nitrogen": 0}, "what": "one periodic stack of amorphous Ta₀.₈B₀.₂O₂.₃ and Si₃Ge(001), with two interfaces", "formula": "Ta27B7Ge24O94Si64", "method": "A stack is periodic, with two abrupt interfaces on Si₃Ge(001), and has no native oxide, interlayer, hydrogen or fixed charge. The insulator has just enough extra anions to take the electrons of the faces' cut bonds. The channel is an unstrained, ordered cell of eight atoms, and not a random alloy. The insulator was melted and quenched between the faces by the learned potential PET-MAD, with every mass set to 25 u, under restraints that keep the channel whole, its back bonds free of anions, the anions apart and the film unpolarised. Then r²SCAN relaxed it for up to about eight steps at one k-point, with the channel's inner planes held, and lined up the two sides by the potentials at their atoms. The insulator's edges are medians over 6 cells of the glass alone, which PET-MAD quenched and r²SCAN relaxed. They are from PBE0 with 1/ε∞ of exact exchange, in one snapshot of PET-MAD's zero-point and 300 K vibrations. The channel's edges are HSE06's at r²SCAN's lattice, with the valence edge raised as spin–orbit coupling raises r²SCAN's. The code is our DFT code, but for the channel's lattice and spin–orbit shift and the glass's ε∞, which are VASP's.", "check_against_measurements": {"summary": "This method failed its check, against internal photoemission from one group on 12 channels and photoemission from seven groups on silicon. Between channels, a change in the insulator's conduction edge over the channel's valence edge was 0.68 eV off (root mean square), where 0.5 was allowed and predicting no change gives 0.70. A change of insulator was 0.69 eV off for electrons, against 0.64, and 0.87 for holes, against 0.92. Without silica, both were about twice as far off as predicting no change. Against internal photoemission, the conduction edges of insulators other than silica lay 0.5 eV too low on silicon, on average, and 0.5 eV too high on germanium. Barriers for holes were 0.7 eV too high on average, and Al₂O₃'s and HfO₂'s on silicon 0.9 to 2.3 eV too high. Nine of the alloy channels weren't compared, SiGe among them. The channel's gap, which the barrier for electrons subtracts, is unchecked, as are the density, the permittivity and the bonds.", "properties": {}}, "caveats": ["The potential feels no long-range field, and it sets where the ions near the interface end up, and so the interface's dipole. Melting eight pairs again in r²SCAN moved their mean barriers by up to 0.7 eV, and the standard errors leave that out.", "A stack has a gap if r²SCAN gives it over 0.3 eV at its one k-point. The others are averaged in, and the mean is unsound if they are the majority.", "By our own rule, a cell is partly crystallised if its cations' strongest Bragg peak is over half a perfect crystal's. Glassy ones have 0.15 to 0.4 of it, and some lie between.", "The hybrid's gaps of these glasses can miss those of real films by about 2 eV either way. Silica's is 9.9 eV against a measured 8.9 (Afanas'ev and Stesmans, 2000)."], "against_photoemission": "This very pair wasn't compared. In the check's Ta₂O₅ on Si, the barrier for holes is 0.53 eV above one group's measured value. This design may miss by another amount.", "this_stack": {"electron_barrier_ev": 0.262, "hole_barrier_ev": 4.671, "r2scan_gap_at_one_k_point_ev": 0.201}, "mean_of_all_stacks": {"electron_barrier_ev": 0.693, "hole_barrier_ev": 4.24, "percent_with_a_gap": 80.0}, "partly_crystallised": false, "strongest_bragg_peak_of_the_cations": 0.221, "mean_atom_of_the_channel_faces": {"bonds_to_insulator_anions": 2.188, "bonds_to_insulator_cations": 0.0, "bonds_along_the_face": 0.0, "share_with_under_four_bonds": 0.0}, "largest_force_left_ev_angstrom": 0.137, "quench_ps": 13.8, "structure_from_learned_potential": {"lattice_angstrom": [[10.99, 0.0, 0.0], [0.0, 10.99, 0.0], [0.0, 0.0, 33.044]], "sites_fractional": [["Si", 0.9765, 0.9822, 0.4132], ["Si", 0.2733, 0.2691, 0.4159], ["Si", 0.013, 0.5327, 0.4212], ["Si", 0.2355, 0.7178, 0.4187], ["Si", 0.5053, 0.9932, 0.4222], ["Si", 0.795, 0.2664, 0.4198], ["Si", 0.4773, 0.4741, 0.4209], ["Si", 0.7816, 0.7715, 0.4182], ["Ge", 0.1184, 0.3766, 0.3785], ["Si", 0.3908, 0.1284, 0.3778], ["Ge", 0.1328, 0.8725, 0.3781], ["Si", 0.3784, 0.618, 0.3759], ["Ge", 0.6404, 0.3822, 0.3799], ["Si", 0.8735, 0.1228, 0.3725], ["Ge", 0.6249, 0.8679, 0.378], ["Si", 0.8828, 0.6335, 0.3746], ["Si", 0.9998, 0.2505, 0.3336], ["Ge", 0.257, 0.0044, 0.3353], ["Si", 0.006, 0.7546, 0.3328], ["Ge", 0.2479, 0.4985, 0.3334], ["Si", 0.5103, 0.2549, 0.335], ["Ge", 0.7441, 0.9974, 0.3327], ["Si", 0.4989, 0.7467, 0.3343], ["Ge", 0.7542, 0.5071, 0.3335], ["Si", 0.1236, 0.1264, 0.291], ["Si", 0.3764, 0.3736, 0.291], ["Si", 0.1236, 0.6264, 0.291], ["Si", 0.3764, 0.8736, 0.291], ["Si", 0.6236, 0.1264, 0.291], ["Si", 0.8764, 0.3736, 0.291], ["Si", 0.6236, 0.6264, 0.291], ["Si", 0.8764, 0.8736, 0.291], ["Si", 0.9986, 0.0014, 0.2504], ["Si", 0.2514, 0.2486, 0.2504], ["Si", 0.9986, 0.5014, 0.2504], ["Si", 0.2514, 0.7486, 0.2504], ["Si", 0.4986, 0.0014, 0.2504], ["Si", 0.7514, 0.2486, 0.2504], ["Si", 0.4986, 0.5014, 0.2504], ["Si", 0.7514, 0.7486, 0.2504], ["Ge", 0.1236, 0.3736, 0.2088], ["Si", 0.3764, 0.1264, 0.2088], ["Ge", 0.1236, 0.8736, 0.2088], ["Si", 0.3764, 0.6264, 0.2088], ["Ge", 0.6236, 0.3736, 0.2088], ["Si", 0.8764, 0.1264, 0.2088], ["Ge", 0.6236, 0.8736, 0.2088], ["Si", 0.8764, 0.6264, 0.2088], ["Si", 0.9986, 0.2486, 0.1663], ["Ge", 0.2514, 0.0014, 0.1663], ["Si", 0.9986, 0.7486, 0.1663], ["Ge", 0.2514, 0.5014, 0.1663], ["Si", 0.4986, 0.2486, 0.1663], ["Ge", 0.7514, 0.0014, 0.1663], ["Si", 0.4986, 0.7486, 0.1663], ["Ge", 0.7514, 0.5014, 0.1663], ["Si", 0.1236, 0.1264, 0.1247], ["Si", 0.3764, 0.3736, 0.1247], ["Si", 0.1236, 0.6264, 0.1247], ["Si", 0.3764, 0.8736, 0.1247], ["Si", 0.6236, 0.1264, 0.1247], ["Si", 0.8764, 0.3736, 0.1247], ["Si", 0.6236, 0.6264, 0.1247], ["Si", 0.8764, 0.8736, 0.1247], ["Si", 0.9852, 0.0138, 0.0859], ["Si", 0.2526, 0.2509, 0.0834], ["Si", 0.9915, 0.5033, 0.0825], ["Si", 0.2428, 0.7599, 0.0872], ["Si", 0.4962, 0.999, 0.0831], ["Si", 0.7473, 0.2536, 0.0819], ["Si", 0.499, 0.501, 0.0855], ["Si", 0.7512, 0.7528, 0.0829], ["Ge", 0.1156, 0.3674, 0.043], ["Si", 0.364, 0.1153, 0.041], ["Ge", 0.0726, 0.8449, 0.0525], ["Si", 0.3752, 0.639, 0.05], ["Ge", 0.5892, 0.3514, 0.0418], ["Si", 0.884, 0.1419, 0.0387], ["Ge", 0.6202, 0.8705, 0.0405], ["Si", 0.8717, 0.6336, 0.0386], ["Si", 0.0435, 0.2355, 0.9892], ["Ge", 0.1896, 0.9909, 0.0152], ["Si", 0.9925, 0.6995, 0.9823], ["Ge", 0.2245, 0.5384, 0.0125], ["Si", 0.4849, 0.157, 0.9839], ["Ge", 0.7343, 0.0196, 0.9997], ["Si", 0.4999, 0.7305, 0.0019], ["Ge", 0.7014, 0.5169, 0.0088], ["O", 0.7382, 0.9686, 0.7257], ["O", 0.8173, 0.2018, 0.7569], ["O", 0.6793, 0.7657, 0.9314], ["O", 0.4465, 0.0548, 0.9487], ["O", 0.9482, 0.7363, 0.5977], ["O", 0.3861, 0.1115, 0.7366], ["O", 0.389, 0.8675, 0.769], ["O", 0.0143, 0.0593, 0.4526], ["O", 0.2956, 0.7408, 0.4632], ["O", 0.189, 0.0487, 0.6119], ["O", 0.9531, 0.4594, 0.8865], ["O", 0.6014, 0.7936, 0.8159], ["Ta", 0.6272, 0.3384, 0.8408], ["O", 0.1612, 0.5452, 0.738], ["O", 0.5014, 0.8971, 0.6947], ["O", 0.7441, 0.7159, 0.4614], ["O", 0.7931, 0.0112, 0.5221], ["O", 0.7339, 0.9122, 0.8799], ["Ta", 0.0549, 0.2082, 0.4818], ["O", 0.5806, 0.6153, 0.9829], ["O", 0.6233, 0.7047, 0.7052], ["Ta", 0.4432, 0.8334, 0.8235], ["O", 0.1873, 0.5748, 0.8757], ["O", 0.8332, 0.8732, 0.7982], ["O", 0.9644, 0.6259, 0.9396], ["O", 0.3618, 0.6819, 0.8278], ["O", 0.6957, 0.992, 0.6439], ["Ta", 0.6331, 0.6004, 0.9141], ["Ta", 0.8256, 0.0289, 0.7719], ["Ta", 0.8566, 0.364, 0.7581], ["O", 0.9888, 0.3222, 0.716], ["O", 0.9436, 0.6064, 0.72], ["O", 0.296, 0.5027, 0.9637], ["O", 0.125, 0.163, 0.6726], ["Ta", 0.0951, 0.6589, 0.7011], ["Ta", 0.772, 0.7239, 0.8167], ["O", 0.4286, 0.8513, 0.8826], ["B", 0.1989, 0.9364, 0.6308], ["O", 0.6317, 0.6598, 0.5463], ["O", 0.1902, 0.9807, 0.7304], ["B", 0.1196, 0.1306, 0.6302], ["O", 0.157, 0.2108, 0.7736], ["O", 0.7404, 0.976, 0.9456], ["Ta", 0.4879, 0.1001, 0.7856], ["O", 0.3229, 0.3718, 0.8849], ["Ta", 0.9535, 0.2617, 0.6635], ["O", 0.5124, 0.5255, 0.4644], ["O", 0.5886, 0.0346, 0.4603], ["Ta", 0.7721, 0.6218, 0.7041], ["O", 0.9454, 0.3314, 0.9672], ["Ta", 0.6224, 0.6355, 0.4944], ["O", 0.1265, 0.6237, 0.429], ["O", 0.3741, 0.3699, 0.4289], ["O", 0.1292, 0.6576, 0.9946], ["Ta", 0.8842, 0.42, 0.5086], ["O", 0.7594, 0.4453, 0.7207], ["Ta", 0.0749, 0.9388, 0.9285], ["O", 0.6289, 0.1444, 0.9906], ["Ta", 0.0296, 0.6302, 0.8849], ["O", 0.9192, 0.2913, 0.4488], ["O", 0.6425, 0.0445, 0.7866], ["Ta", 0.7977, 0.0792, 0.8777], ["O", 0.2733, 0.7224, 0.7044], ["O", 0.5035, 0.7672, 0.4824], ["O", 0.8225, 0.7823, 0.6821], ["B", 0.4028, 0.8064, 0.4643], ["O", 0.0526, 0.1133, 0.53], ["O", 0.6539, 0.1791, 0.8633], ["Ta", 0.3622, 0.9209, 0.9295], ["Ta", 0.226, 0.1684, 0.7253], ["O", 0.9824, 0.0093, 0.7463], ["B", 0.7163, 0.8785, 0.9201], ["O", 0.7864, 0.5784, 0.6464], ["O", 0.8328, 0.2257, 0.908], ["O", 0.2586, 0.3335, 0.7194], ["O", 0.2244, 0.9939, 0.9024], ["O", 0.93, 0.6746, 0.8412], ["Ta", 0.8989, 0.089, 0.5567], ["O", 0.0558, 0.3536, 0.5112], ["O", 0.4474, 0.283, 0.9601], ["Ta", 0.8502, 0.386, 0.9225], ["O", 0.4714, 0.5823, 0.9008], ["Ta", 0.3413, 0.8718, 0.7115], ["O", 0.9072, 0.5009, 0.5612], ["O", 0.0808, 0.0848, 0.9805], ["O", 0.7039, 0.6378, 0.8652], ["O", 0.8405, 0.2419, 0.5242], ["O", 0.9541, 0.0267, 0.903], ["O", 0.9843, 0.843, 0.9688], ["B", 0.0711, 0.9343, 0.7318], ["O", 0.6806, 0.4161, 0.8917], ["O", 0.0793, 0.7954, 0.8967], ["O", 0.115, 0.8466, 0.6236], ["O", 0.5092, 0.256, 0.8028], ["O", 0.7485, 0.5024, 0.9539], ["B", 0.0064, 0.846, 0.6014], ["O", 0.0521, 0.8204, 0.7185], ["Ta", 0.3529, 0.5259, 0.8526], ["O", 0.7849, 0.1342, 0.5984], ["O", 0.7551, 0.3803, 0.8076], ["O", 0.8781, 0.8805, 0.4281], ["O", 0.4198, 0.0164, 0.8281], ["O", 0.9323, 0.4009, 0.6366], ["Ta", 0.1623, 0.3993, 0.767], ["O", 0.0012, 0.4134, 0.7878], ["O", 0.1663, 0.2759, 0.9566], ["O", 0.5749, 0.182, 0.5333], ["Ta", 0.6765, 0.8732, 0.686], ["O", 0.2251, 0.9034, 0.969], ["O", 0.7327, 0.4835, 0.4992], ["Ta", 0.9226, 0.5717, 0.6131], ["O", 0.7628, 0.6391, 0.7703], ["O", 0.2664, 0.4438, 0.8081], ["B", 0.7595, 0.0957, 0.6359], ["O", 0.2849, 0.9262, 0.6592], ["O", 0.4345, 0.7998, 0.9646], ["Ta", 0.6787, 0.1321, 0.498], ["O", 0.5056, 0.4616, 0.8354], ["O", 0.6951, 0.2485, 0.4554], ["O", 0.0665, 0.5971, 0.6489], ["O", 0.9501, 0.5185, 0.4653], ["O", 0.0223, 0.1865, 0.6132], ["O", 0.813, 0.1644, 0.6677], ["O", 0.2096, 0.2182, 0.4577], ["Ta", 0.3048, 0.3537, 0.9396], ["O", 0.9566, 0.9485, 0.5861], ["O", 0.3954, 0.9121, 0.4414], ["O", 0.8626, 0.0931, 0.8273]]}, "structure_after_r2scan": {"lattice_angstrom": [[10.99, 0.0, 0.0], [0.0, 10.99, 0.0], [0.0, 0.0, 33.044]], "sites_fractional": [["Si", 0.9748, 0.9791, 0.41], ["Si", 0.2768, 0.2673, 0.4139], ["Si", 0.0133, 0.5287, 0.4178], ["Si", 0.2337, 0.7141, 0.4161], ["Si", 0.5035, 0.9897, 0.419], ["Si", 0.789, 0.2605, 0.4187], ["Si", 0.4786, 0.4744, 0.4182], ["Si", 0.7817, 0.7697, 0.4155], ["Ge", 0.1176, 0.3712, 0.3781], ["Si", 0.391, 0.1268, 0.3765], ["Ge", 0.1329, 0.8705, 0.3775], ["Si", 0.3785, 0.617, 0.3747], ["Ge", 0.6419, 0.3817, 0.3792], ["Si", 0.8707, 0.1204, 0.3714], ["Ge", 0.6239, 0.8649, 0.3766], ["Si", 0.8829, 0.6317, 0.3733], ["Si", 0.9978, 0.2485, 0.3328], ["Ge", 0.2564, 0.0031, 0.3344], ["Si", 0.0061, 0.7541, 0.332], ["Ge", 0.2468, 0.4969, 0.3328], ["Si", 0.5105, 0.2542, 0.3343], ["Ge", 0.7427, 0.9957, 0.3316], ["Si", 0.4976, 0.7453, 0.333], ["Ge", 0.7542, 0.5067, 0.3324], ["Si", 0.1236, 0.1264, 0.291], ["Si", 0.3764, 0.3736, 0.291], ["Si", 0.1236, 0.6264, 0.291], ["Si", 0.3764, 0.8736, 0.291], ["Si", 0.6236, 0.1264, 0.291], ["Si", 0.8764, 0.3736, 0.291], ["Si", 0.6236, 0.6264, 0.291], ["Si", 0.8764, 0.8736, 0.291], ["Si", 0.9986, 0.0014, 0.2504], ["Si", 0.2514, 0.2486, 0.2504], ["Si", 0.9986, 0.5014, 0.2504], ["Si", 0.2514, 0.7486, 0.2504], ["Si", 0.4986, 0.0014, 0.2504], ["Si", 0.7514, 0.2486, 0.2504], ["Si", 0.4986, 0.5014, 0.2504], ["Si", 0.7514, 0.7486, 0.2504], ["Ge", 0.1236, 0.3736, 0.2088], ["Si", 0.3764, 0.1264, 0.2088], ["Ge", 0.1236, 0.8736, 0.2088], ["Si", 0.3764, 0.6264, 0.2088], ["Ge", 0.6236, 0.3736, 0.2088], ["Si", 0.8764, 0.1264, 0.2088], ["Ge", 0.6236, 0.8736, 0.2088], ["Si", 0.8764, 0.6264, 0.2088], ["Si", 0.9986, 0.2486, 0.1663], ["Ge", 0.2514, 0.0014, 0.1663], ["Si", 0.9986, 0.7486, 0.1663], ["Ge", 0.2514, 0.5014, 0.1663], ["Si", 0.4986, 0.2486, 0.1663], ["Ge", 0.7514, 0.0014, 0.1663], ["Si", 0.4986, 0.7486, 0.1663], ["Ge", 0.7514, 0.5014, 0.1663], ["Si", 0.1236, 0.1264, 0.1247], ["Si", 0.3764, 0.3736, 0.1247], ["Si", 0.1236, 0.6264, 0.1247], ["Si", 0.3764, 0.8736, 0.1247], ["Si", 0.6236, 0.1264, 0.1247], ["Si", 0.8764, 0.3736, 0.1247], ["Si", 0.6236, 0.6264, 0.1247], ["Si", 0.8764, 0.8736, 0.1247], ["Si", 0.9902, 0.008, 0.0851], ["Si", 0.254, 0.2491, 0.083], ["Si", 0.9941, 0.4999, 0.0818], ["Si", 0.244, 0.7582, 0.0869], ["Si", 0.498, 0.9963, 0.0824], ["Si", 0.7481, 0.2518, 0.081], ["Si", 0.501, 0.4993, 0.0848], ["Si", 0.7525, 0.7511, 0.0821], ["Ge", 0.1182, 0.3631, 0.0412], ["Si", 0.3643, 0.1111, 0.04], ["Ge", 0.0743, 0.8385, 0.0501], ["Si", 0.3742, 0.635, 0.0491], ["Ge", 0.5849, 0.3436, 0.0401], ["Si", 0.8852, 0.1354, 0.0372], ["Ge", 0.6197, 0.8657, 0.0383], ["Si", 0.8723, 0.6287, 0.0374], ["Si", 0.04, 0.2258, 0.9889], ["Ge", 0.1912, 0.9826, 0.0138], ["Si", 0.9922, 0.6917, 0.9812], ["Ge", 0.227, 0.5332, 0.0107], ["Si", 0.4845, 0.1498, 0.9825], ["Ge", 0.7341, 0.0158, 0.9975], ["Si", 0.4986, 0.7225, 0.0005], ["Ge", 0.699, 0.5085, 0.0092], ["O", 0.747, 0.9543, 0.724], ["O", 0.8337, 0.1878, 0.7543], ["O", 0.6766, 0.7593, 0.9299], ["O", 0.4471, 0.0424, 0.9477], ["O", 0.9485, 0.7327, 0.5949], ["O", 0.3951, 0.0933, 0.7322], ["O", 0.3992, 0.8524, 0.7652], ["O", 0.0177, 0.0596, 0.4483], ["O", 0.2943, 0.7373, 0.4608], ["O", 0.1909, 0.0408, 0.6077], ["O", 0.9539, 0.4485, 0.885], ["O", 0.603, 0.7744, 0.8136], ["Ta", 0.6273, 0.3254, 0.839], ["O", 0.1674, 0.5294, 0.7308], ["O", 0.506, 0.879, 0.6881], ["O", 0.743, 0.7121, 0.4586], ["O", 0.7899, 0.0069, 0.5202], ["O", 0.7354, 0.8991, 0.877], ["Ta", 0.0602, 0.2042, 0.4783], ["O", 0.5796, 0.608, 0.9805], ["O", 0.6373, 0.6961, 0.7066], ["Ta", 0.4458, 0.8173, 0.8221], ["O", 0.1892, 0.5669, 0.8743], ["O", 0.8334, 0.8565, 0.7961], ["O", 0.9585, 0.6183, 0.9378], ["O", 0.3604, 0.6688, 0.8246], ["O", 0.7077, 0.9867, 0.6431], ["Ta", 0.6323, 0.5922, 0.9144], ["Ta", 0.8312, 0.0149, 0.7724], ["Ta", 0.8627, 0.3521, 0.7569], ["O", 0.0039, 0.3153, 0.7139], ["O", 0.9507, 0.604, 0.717], ["O", 0.3, 0.4914, 0.9621], ["O", 0.1331, 0.1537, 0.6694], ["Ta", 0.1037, 0.6509, 0.6963], ["Ta", 0.7751, 0.7066, 0.8158], ["O", 0.4326, 0.8402, 0.8799], ["B", 0.1987, 0.9324, 0.6292], ["O", 0.628, 0.6563, 0.5441], ["O", 0.1964, 0.9688, 0.7309], ["B", 0.1273, 0.1264, 0.6264], ["O", 0.1624, 0.1999, 0.7688], ["O", 0.7407, 0.9715, 0.9412], ["Ta", 0.4922, 0.0856, 0.7828], ["O", 0.3174, 0.3632, 0.8827], ["Ta", 0.9645, 0.2589, 0.6613], ["O", 0.5142, 0.5242, 0.4622], ["O", 0.5882, 0.0292, 0.4573], ["Ta", 0.7811, 0.6087, 0.7013], ["O", 0.9442, 0.3244, 0.9654], ["Ta", 0.621, 0.6355, 0.4918], ["O", 0.1264, 0.6188, 0.427], ["O", 0.3751, 0.3706, 0.4265], ["O", 0.1311, 0.646, 0.9886], ["Ta", 0.8825, 0.413, 0.5045], ["O", 0.7738, 0.4302, 0.7164], ["Ta", 0.0765, 0.9319, 0.9276], ["O", 0.6303, 0.1387, 0.9855], ["Ta", 0.0307, 0.6217, 0.8845], ["O", 0.912, 0.2869, 0.4491], ["O", 0.6494, 0.0351, 0.7832], ["Ta", 0.7979, 0.0678, 0.8787], ["O", 0.2803, 0.7144, 0.6997], ["O", 0.5023, 0.7662, 0.4797], ["O", 0.8277, 0.7704, 0.6767], ["B", 0.401, 0.8033, 0.4613], ["O", 0.0486, 0.1088, 0.5262], ["O", 0.6538, 0.1654, 0.8606], ["Ta", 0.3637, 0.9101, 0.9279], ["Ta", 0.2358, 0.1561, 0.7214], ["O", 0.9884, 0.9907, 0.7475], ["B", 0.7157, 0.8696, 0.9174], ["O", 0.786, 0.5679, 0.6434], ["O", 0.8275, 0.2172, 0.9073], ["O", 0.2728, 0.3192, 0.7168], ["O", 0.2258, 0.9788, 0.8993], ["O", 0.9324, 0.6621, 0.8396], ["Ta", 0.897, 0.086, 0.5535], ["O", 0.0537, 0.348, 0.5084], ["O", 0.4435, 0.2701, 0.9562], ["Ta", 0.8503, 0.378, 0.9215], ["O", 0.472, 0.5701, 0.8975], ["Ta", 0.3498, 0.8626, 0.7089], ["O", 0.909, 0.4967, 0.5586], ["O", 0.0808, 0.0747, 0.9776], ["O", 0.7071, 0.6275, 0.8653], ["O", 0.8345, 0.2379, 0.5237], ["O", 0.9578, 0.0215, 0.9005], ["O", 0.9831, 0.8342, 0.9656], ["B", 0.0783, 0.9217, 0.731], ["O", 0.6796, 0.4055, 0.888], ["O", 0.0763, 0.7867, 0.8948], ["O", 0.1151, 0.8422, 0.622], ["O", 0.5077, 0.241, 0.8002], ["O", 0.743, 0.4912, 0.9515], ["B", 0.0062, 0.8428, 0.5995], ["O", 0.0599, 0.8128, 0.7135], ["Ta", 0.3528, 0.5131, 0.8515], ["O", 0.79, 0.1325, 0.5974], ["O", 0.753, 0.3644, 0.8037], ["O", 0.8755, 0.8804, 0.4264], ["O", 0.4209, 0.0012, 0.8241], ["O", 0.9393, 0.3981, 0.6347], ["Ta", 0.1673, 0.3878, 0.7626], ["O", 0.0072, 0.405, 0.7847], ["O", 0.1612, 0.2674, 0.9553], ["O", 0.5645, 0.1707, 0.531], ["Ta", 0.6858, 0.8635, 0.6836], ["O", 0.2256, 0.893, 0.9665], ["O", 0.7333, 0.4826, 0.4972], ["Ta", 0.9231, 0.5668, 0.6095], ["O", 0.772, 0.6179, 0.7698], ["O", 0.2664, 0.4364, 0.8041], ["B", 0.7715, 0.0899, 0.6349], ["O", 0.282, 0.9283, 0.6589], ["O", 0.4344, 0.7865, 0.9617], ["Ta", 0.6721, 0.1263, 0.4963], ["O", 0.5022, 0.4454, 0.8325], ["O", 0.6877, 0.2458, 0.4544], ["O", 0.0723, 0.5923, 0.6445], ["O", 0.9484, 0.513, 0.462], ["O", 0.0348, 0.1906, 0.6102], ["O", 0.8287, 0.156, 0.6664], ["O", 0.2176, 0.2146, 0.4566], ["Ta", 0.3001, 0.3429, 0.938], ["O", 0.9577, 0.9464, 0.5844], ["O", 0.3929, 0.9084, 0.438], ["O", 0.8628, 0.0772, 0.827]]}, "definitions": "The barrier for holes is the channel's valence edge less the insulator's, and that for electrons is the insulator's conduction edge less the channel's. By our own rule, the glass's valence edge passes over one filled level for every 20 anions, which in oxides usually puts it 0.2 to 0.7 eV under the highest, and with nitrogen can put it further. Its conduction edge passes over up to as many empty levels that are spread over fewer than ten atoms.", "run_times": ["r²SCAN and HSE06 on the channel's crystal in our DFT code (8 atoms): 120 s on 16 vCPUs (Intel Xeon).", "melt, quench and vibrations of the glass with PET-MAD, 6 runs (99 atoms): 1,955 to 2,280 s each on 4 vCPUs (AMD EPYC).", "r²SCAN relaxation of the glass in our DFT code, 6 runs (99 atoms): 195 to 463 s each on 16 vCPUs (AMD EPYC).", "levels of the glass in our DFT code, once with HSE06 and twice with dielectric-dependent PBE0, 6 runs (99 atoms): 195 to 840 s each on 16 vCPUs (AMD EPYC, Intel Xeon).", "melt and quench of the insulator on the channel with PET-MAD, 10 runs (216 atoms): 594 to 1,890 s each on 16 vCPUs (AMD EPYC, Intel Xeon).", "r²SCAN relaxation of the stack in our DFT code, 10 runs (216 atoms): 143 to 432 s each on 16 vCPUs (AMD EPYC, Intel Xeon)."]}